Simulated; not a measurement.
{"formula": "KZnF3", "space_group": "Pm-3m", "property": "a first look at the mean thermal expansion and, from orthorhombic up, each axis's", "method": {"name": "quasi-harmonic phonons in a learned potential, starting from the crystal as relaxed in r²SCAN", "program": "the learned potential PET-OMat", "settings": {"potential": "PET-OMat"}, "run_in": "PET-OMat", "by_quantity": ["bulk modulus: PET-OMat, Reuss's bound at 300 K, on a structure that the potential relaxed and DFT didn't", "Grüneisen parameter, linear thermal expansion: PET-OMat, quasi-harmonic to first order, on a structure that the potential relaxed and DFT didn't, at 300 K", "heat capacity: PET-OMat, quasi-harmonic to first order, at constant pressure, on a structure that the potential relaxed and DFT didn't, at 300 K", "mean linear thermal expansion: PET-OMat, quasi-harmonic to first order, on a structure that the potential relaxed and DFT didn't"], "in_general": "The potential, not DFT, relaxes the crystal, whose phonons are calculated with it pulled and pushed. Grüneisen's relation gives the expansion, at the volume of 0 K. A potential's phonons can change erratically with strain. Which axis expands most is often wrong. The potential gives the forces and stresses. Our own scripts relax the crystal and take its compliance and force constants by finite differences, phonopy interpolates those, and the scripts sum over the modes.", "caveats": ["This first-order formula was chosen here over the full quasi-harmonic one because it matched measured expansions better, and this crystal may have been among those compared."]}, "notes": ["Thermal expansion, quasi-harmonic to first order, in the learned potential PET-OMat, which learned PBE. The potential itself relaxed the crystal, to 14.09 Å³ per atom, and every value here is for that structure, which DFT didn't relax. The phonons are on a dense mesh, with the crystal pulled and pushed a little. It leaves out electrons, spins, defects, melting and other changes of phase, and any anharmonicity beyond the modes' shift with strain."], "values": {"mean_linear_thermal_expansion_at_300_K_by_a_learned_potential_in_10⁻⁶/K": 17.4, "mean_linear_thermal_expansion_from_300_to_1000_K_by_a_learned_potential_in_10⁻⁶/K": 18.9, "mean_Grüneisen_parameter_at_300_K_by_a_learned_potential": 1.33, "thermal_pressure_coefficient_at_300_K_by_a_learned_potential_in_MPa/K": 3.56, "Reuss_bulk_modulus_at_300_K_by_a_learned_potential_in_GPa": "65.2 (and 70.7 at 0 K without vibrations)", "heat_capacity_at_constant_pressure_at_300_K_by_a_learned_potential_in_J/(K·mol_of_atoms)": 23.3, "thermal_expansion_along_a_at_300_K_by_a_learned_potential_in_10⁻⁶/K": 17.4, "thermal_expansion_along_b_at_300_K_by_a_learned_potential_in_10⁻⁶/K": 17.4, "thermal_expansion_along_c_at_300_K_by_a_learned_potential_in_10⁻⁶/K": 17.4}, "structure": {"cell": {"a": 4.046}, "sites": [["K", "1a", 0, 0, 0], ["Zn", "1b", 0.5, 0.5, 0.5], ["F", "3c", 0, 0.5, 0.5]], "relaxed_in": "r²SCAN", "starting_structure": "a measured one from the Crystallography Open Database"}, "notes_on_the_results": {"notes": ["At 300 K the mean linear coefficient is 17.4 × 10⁻⁶/K. The mean coefficient is 9.6 at 100 K, 15.4 at 200 K, 18.3 at 400 K, 18.8 at 500 K, 19.2 at 700 K and 19.4 at 1000 K, and averages 18.9 from 300 to 1000 K. The modes and the stiffness are kept as at 0 K, so a real crystal's coefficient usually rises further when hot.", "At 300 K the coefficient is the mean Grüneisen parameter, 1.33, times the heat capacity, 2.67 J/(K cm³), over three times the bulk modulus, 68.0 GPa by Reuss's bound, all at the volume that zero-point motion gives at 0 K. The first two multiply to the thermal pressure coefficient, by which the pressure rises at fixed volume: 3.56 MPa/K.", "The lowest third of the modes, at 95 cm⁻¹ on average and with 50% of their kinetic energy on K, have a Grüneisen parameter of 1.20, and add 5.6 × 10⁻⁶/K to the mean coefficient. For the middle third (164 cm⁻¹, 66% on F) those are 0.92 and 4.2, and for the highest (320 cm⁻¹, 78% on F) 1.97 and 7.7.", "Zero-point motion changes the static crystal's volume by +0.97%, and warming to 300 K by a further +1.01%. That takes the bulk modulus from the static crystal's 70.7 GPa to 65.2. The heat capacity at 300 K is 22.9 J/(K·mol of atoms) at constant volume, and 23.3 at constant pressure."]}, "run_times": {"this_calculation": ["The learned potential PET-OMat, relaxation (5 atoms): 10 s on 4 vCPUs (AMD EPYC).", "The learned potential PET-OMat, relaxation, and quasi-harmonic phonons in supercells (5-atom unit cell): 41 s on 4 vCPUs (AMD EPYC).", "Together these used 3.4 vCPU-minutes."]}}